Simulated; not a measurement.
{"formula": "FrMgP", "space_group": "P4/nmm", "property": "electric field gradients and quadrupole couplings", "method": {"name": "r²SCAN+rVV10", "program": "dft", "known_error": "In our tests on 74 crystals, 83 quadrupole couplings of various elements lay typically 10% from the measured ones, and within 25% four times in five, though small ones can be far off."}, "notes": ["The gradients are for atoms at rest. Vzz is the tensor's principal value of largest size. A coupling is the size of eQVzz/h, for the isotope's tabulated quadrupole moment Q (Stone, IAEA, INDC(NDS)-0833, 2021).", "We haven't compared a gradient at Fr with measurement, so the known error doesn't cover it.", "The values leave out spin–orbit coupling.", "The remaining notes are on the crystal's structure and ground state.", "Nearly all the compounds of Fr from which the hull is built are copies of like elements' compounds, so a missing competing phase is likelier than usual.", "The gap in r²SCAN+rVV10 is typically 20 to 30% too narrow, by our tests."], "structure": {"origin_choice": 2, "cell": {"a": 4.496, "c": 8.902}, "sites": [["Fr", "2c", 0.25, 0.25, 0.351], ["Mg", "2a", 0.75, 0.25, 0], ["P", "2c", 0.25, 0.25, 0.846]], "relaxed_in": "r²SCAN+rVV10", "starting_structure": "a guess, made by putting other elements into another crystal's structure, with its cell estimated from like compounds, by learned potentials and a fit to DFT's volumes"}, "values": {"sites": {"Fr": {"Vzz_1e21_V_per_m2": 6.53, "asymmetry": 0.0}, "Mg": {"Vzz_1e21_V_per_m2": 0.82, "asymmetry": 0.0, "Vzz_axis": "along c", "isotope": "25Mg", "quadrupole_coupling_size_MHz": 3.94, "highest_NQR_line_MHz": 1.18}, "P": {"Vzz_1e21_V_per_m2": 0.36, "asymmetry": 0.0}}}, "ground_state": {"method": "r²SCAN+rVV10", "program": "dft", "energy_above_hull_meV_per_atom": 0, "magnetic_order": "none"}, "run_times": {"this_property": ["r²SCAN+rVV10 single point with electric field gradients (6 atoms, 216 k-points): 22 s on 4 vCPUs (Intel Xeon)."]}}